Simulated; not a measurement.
{"formula": "HfZrON2", "space_group": "I4mm", "property": "spin–orbit splittings at the band edges", "method": {"name": "r²SCAN with spin–orbit coupling", "program": "dft", "known_error": "In our tests on 11 semiconductors with no atom heavier than tellurium, r²SCAN's split-off energies were typically 5% under the measured ones (in Carrier and Wei, arXiv:cond-mat/0403409), while its gaps are usually too narrow, and its spin splittings have had only one test against measurement (Sakano et al., arXiv:1205.3005)."}, "notes": ["The bands, and so the gap, were made self-consistent with spin–orbit coupling, with no atom moved.", "Coordinates of k are in the reciprocal axes of the conventional cell.", "The remaining notes are on the crystal's structure and ground state.", "The gap in r²SCAN is typically 20 to 30% too narrow, by our tests."], "values": {"r²SCAN_gap_without_the_coupling_eV": 2.17, "r²SCAN_gap_with_the_coupling_eV": 2.17, "valence_top_at": "near k = (0.25, 0.24, 0.98)", "conduction_bottom_at": "Γ", "valence_spin_splitting_meV": 8, "conduction_spin_splitting_meV": 0, "conduction_spin_splitting_coefficient_α_eV_Å": 0.06}, "structure": {"cell": {"a": 4.001, "c": 10.955}, "sites": [["Hf", "2a", 0, 0, 0], ["Zr", "2a", 0, 0, 0.3565], ["O", "2a", 0, 0, 0.1773], ["N", "4b", 0, 0.5, 0.4302]], "relaxed_in": "r²SCAN", "starting_structure": "a calculated one from the Open Quantum Materials Database"}, "ground_state": {"method": "r²SCAN", "program": "dft", "energy_above_hull_meV_per_atom": 50, "magnetic_order": "none"}, "notes_on_the_results": {"notes": ["Without the coupling, neither edge is a threefold level that lies clear of the other bands, so no split-off energy is given.", "Spins at the valence edge: the band's two branches lie 8.3 meV apart. The edge is a valley away from the k-points at which time reversal makes them meet, so it has no linear coefficient.", "Spins at the conduction edge: the band's two branches lie within 1 meV of each other. Near Γ they part by 2αk, with a linear coefficient α of 0.06 eV Å across [0 0 1] and next to nothing along it. The spins circle round the point at right angles to k, in Rashba's pattern. Their component along any one axis makes up at most 50% of their squared length, with each direction of k weighted by its splitting squared. Rashba's pattern makes up 100% of the spins' squared length, with the same weights.", "The remaining notes are on the crystal's structure and ground state.", "The crystal's relaxation began in space group Cm with 5 atoms in the primitive cell, and ended within 0.03 Å of the higher symmetry of space group I4mm."]}, "run_times": {"this_property": ["r²SCAN+SOC single point with band energies (5 atoms, 128 k-points, with a search for the band edges over many further k-points): 13 s on 16 vCPUs (AMD EPYC)."]}}